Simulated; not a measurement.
{"formula": "LiCoO2", "space_group": "R-3m", "property": "lattice thermal conductivity", "of": {"temperature_K": 600}, "method": {"name": "the phonons' Boltzmann equation with three-phonon, four-phonon and isotope scattering, and wave-like tunnelling between branches, on forces from r²SCAN+U", "program": "The DFT code, phono3py 4.13 and FourPhonon 1.3, with our own scripts for the force constants", "known_error": "In our test of r²SCAN near 300 K on 7 crystals with such strongly damped phonons, it was typically a factor of 1.4 from the measured value, and mostly too low."}, "notes": ["The conductivity is a mean over directions, for the perfect lattice as it is at 0 K, whether or not that survives to this temperature.", "The force constants were fitted to the forces in 108 randomly displaced supercells, with Born charges found by perturbation theory with r²SCAN+U.", "The strongest bonds set the cubic forces' share, which says little of a loosely held atom.", "The carriers' medians are weighted by the heat that each mode carries, and that of the free path needn't be the product of the other two. These medians follow whichever modes still carry the heat, so more scattering can raise them.", "The carriers' speed along a direction is only its part that way, and the figures that name no direction are of the mean.", "Branches are counted from the lowest at each wavevector.", "The phonons' mesh has 3,249 wavevectors, and a listed mode's share of the heat is that of all its equivalent wavevectors together. The modes nearest Γ also stand for the longer waves that the mesh misses, so their shares, and those of the lowest frequencies, depend on the mesh. The four-phonon rates are sampled at random, so the lifetime and share of a mode that is scattered mostly that way can be far off.", "Tunnelling between branches is in the conductivity, and is left out of the shares of the heat and of the medians.", "The crystal is taken as perfectly ordered, and any mixing of its elements on one kind of site, as in a solid solution, would usually lower the conductivity, and greatly if their masses differ widely.", "Wavevectors q are in the reciprocal axes of the conventional cell.", "The remaining notes are on the crystal's structure and ground state.", "In a compound of low-spin Fe, Co or Ni without moments, the gap in r²SCAN+U can be too wide as well as too narrow."], "caution": "Some of these results are doubtful; see the notes after them.", "structure": {"cell": {"a": 2.807, "c": 14.002}, "sites": [["Li", "3a", 0, 0, 0], ["Co", "3b", 0, 0, 0.5], ["O", "6c", 0, 0, 0.2398]], "relaxed_in": "r²SCAN+U (U = 2.3 eV on Co)", "starting_structure": "a measured one from the Crystallography Open Database"}, "values": {"conductivity_W_per_m_K": 12, "conductivity_by_axis_W_per_m_K": {"a": 16, "b": 16, "c": 3.7}, "isotopically_pure_conductivity_W_per_m_K": 12, "conductivity_in_100_nm_grains_W_per_m_K": 10, "conductivity_by_axis_within_one_100_nm_grain_W_per_m_K": {"a": 14, "b": 14, "c": 2.9}, "frequency_below_which_heat_is_carried_in_100_nm_grains_cm-1": {"50%": 211, "90%": 346}, "percent_of_heat_by_the_lowest_three_branches_in_100_nm_grains": 81, "lattice_thermal_diffusivity_mm2_per_s": 2.6, "isochoric_heat_capacity_MJ_per_m3_K": 4.72, "heat_carriers": {"median_free_path_nm": 11, "median_speed_km_per_s": 5.0, "median_lifetime_ps": 2.0, "percent_of_heat_capacity_that_carries_half_the_heat": 3.0}, "heat_carriers_along_the_best_direction": {"median_speed_km_per_s": 4.3, "median_lifetime_ps": 1.9, "percent_of_heat_capacity_that_carries_half_the_heat": 2.0}, "heat_carriers_along_the_worst_direction": {"median_speed_km_per_s": 3.2, "median_lifetime_ps": 4.4, "percent_of_heat_capacity_that_carries_half_the_heat": 0.24}, "frequency_below_which_heat_is_carried_cm-1": {"50%": 198, "90%": 335}, "percent_of_heat_by_frequency_cm-1": {"0 to 50": 4, "50 to 100": 14, "100 to 150": 13, "150 to 200": 22, "200 to 250": 22, "250 to 300": 9, "300 to 350": 9, "350 to 400": 1, "400 to 450": 1, "450 to 500": 1, "over 500": 5}, "percent_of_heat_by_branch": {"1": 21, "2": 34, "3": 29, "4": 9, "5": 1, "6": 1, "7 to 12": 6}, "modes_that_carry_the_most_heat": [{"branch": 3, "at": "q = (1/19, 0, 0)", "equivalent_wavevectors": 6, "frequency_cm-1": 64, "speed_km_per_s": 8.8, "lifetime_ps": 11, "percent_of_heat": 3.0}, {"branch": 2, "at": "q = (1/19, 0, 1/3)", "equivalent_wavevectors": 6, "frequency_cm-1": 51, "speed_km_per_s": 4.7, "lifetime_ps": 23, "percent_of_heat": 1.6}, {"branch": 2, "at": "q = (1/19, 0, 0)", "equivalent_wavevectors": 6, "frequency_cm-1": 39, "speed_km_per_s": 5.4, "lifetime_ps": 16, "percent_of_heat": 1.6}, {"branch": 3, "at": "q = (2/19, 1/19, 0)", "equivalent_wavevectors": 12, "frequency_cm-1": 166, "speed_km_per_s": 8.4, "lifetime_ps": 3.7, "percent_of_heat": 1.2}, {"branch": 3, "at": "q = (1/19, 2/19, 1/3)", "equivalent_wavevectors": 12, "frequency_cm-1": 170, "speed_km_per_s": 8.1, "lifetime_ps": 3.8, "percent_of_heat": 1.1}, {"branch": 2, "at": "q = (1/19, 1/19, 2/3)", "equivalent_wavevectors": 12, "frequency_cm-1": 96, "speed_km_per_s": 4.6, "lifetime_ps": 11, "percent_of_heat": 1.1}, {"branch": 3, "at": "q = (0, 1/19, 1/3)", "equivalent_wavevectors": 6, "frequency_cm-1": 76, "speed_km_per_s": 7.6, "lifetime_ps": 5.8, "percent_of_heat": 1.1}, {"branch": 2, "at": "q = (2/19, 0, 1/3)", "equivalent_wavevectors": 6, "frequency_cm-1": 84, "speed_km_per_s": 5.2, "lifetime_ps": 16, "percent_of_heat": 1.0}], "heat_capacity_weighted_anharmonic_linewidth_percent_of_frequency": 4.1, "that_linewidth_without_four_phonon_scattering_percent": 1.9, "cubic_forces_at_classical_thermal_displacements_percent_of_harmonic": 20, "four_phonon_percent_of_heat_carrying_phonons_scattering": 25, "tunnelling_percent_of_conductivity": 3}, "ground_state": {"method": "r²SCAN+U", "program": "dft", "energy_above_hull_meV_per_atom": 0, "magnetic_order": "none"}, "notes_on_the_results": {"notes": ["The conductivity would be 51% higher without four-phonon scattering, and unchanged in the relaxation-time approximation. The rise without four-phonon scattering is more than those collisions' share suggests, partly since it rests on modes with little other scattering, which are sampled coarsely.", "Our own correction for the longest sound waves, which phono3py's mesh samples poorly, gives 5% of the conductivity.", "The grains' walls are taken to scatter every phonon. The conductivity in grains includes 0.38 W/(m K) of tunnelling, which was calculated again with the walls' scattering added to the modes' widths. The values by axis within one grain include tunnelling.", "Tunnelling isn't calculated again for the mean values without four-phonon scattering and with one isotope of each element, but is held at 0.38 W/(m K).", "By the fitted force constants, the lowest optical mode at Γ is 248 cm⁻¹, moving the atoms mostly perpendicular to c, with 93% of its kinetic energy on Li; and the lowest mode of the waves that double the cell, at q = (0, 0, 3/2), is 88 cm⁻¹, moving the atoms mostly perpendicular to c, with 67% of its kinetic energy on Co and 33% on O. A mode can be low because its atoms are heavy, so these shares needn't show which atom is held most loosely.", "At 600 K its phonons are strongly damped. Heat then also shifts their frequencies, which is left out, and can change the value by a third or more.", "A separate calculation of its harmonic spectrum, by frozen waves, found no imaginary mode at its own wavevectors."]}, "run_times": {"this_property": ["Drawing of randomly displaced supercells: 1 s on 4 vCPUs (AMD EPYC).", "r²SCAN+U single point, 112 runs: from 6 s (16 atoms, 3×3×3 k-mesh) to 19 s (32 atoms, 24 k-points) on 4 vCPUs (AMD EPYC), summing to 18 min.", "r²SCAN+U DFPT permittivity and Born charges with their ground state (4 atoms, 500 k-points, further k-points of its own for the field's response): 11 s on 4 vCPUs (AMD EPYC).", "phono3py and FourPhonon, phonon Boltzmann transport with three-phonon scattering and randomly sampled four-phonon processes, after a fit of force constants to given forces (4 atoms, 3,249 three-phonon q-points): 2.2 min on 16 vCPUs (Intel Xeon).", "Together these used 1.8 vCPU-hours."]}}